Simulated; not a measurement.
{"formula": "Sc11Ag4In9", "space_group": "Cmmm", "property": "electric field gradients and quadrupole couplings", "method": {"name": "r²SCAN", "program": "dft", "known_error": "In our tests on 74 crystals, none a known magnet or with a U, 83 quadrupole couplings lay typically 10% from the measured ones, but small ones can be far off, and in four salts with nearly degenerate d orbitals Fe's Mössbauer splittings were mostly 1.6 to 3 times too large."}, "notes": ["The gradients are for atoms at rest. Vzz is the tensor's principal value of largest size. A coupling is the size of eQVzz/h, for the isotope's tabulated quadrupole moment Q (Stone, IAEA, INDC(NDS)-0833, 2021). A site's number counts its element's sites in the structure's order.", "Spin–orbit coupling is left out, which can move the gradients at and beside In. In our tests it moved some heavy elements' by next to nothing, and Bi's in Bi₂Se₃ by over half.", "The remaining notes are on the crystal's structure and ground state.", "r²SCAN can give a metal moments that are too large, or that the real one lacks, and can choose the wrong order."], "caution": "Some of these results are doubtful; see the notes after them.", "structure": {"cell": {"a": 14.132, "b": 21.276, "c": 3.446}, "sites": [["Sc", "2a", 0, 0, 0], ["Sc", "4g", 0.3017, 0, 0], ["Sc", "4i", 0, 0.1595, 0], ["Sc", "4i", 0, 0.3683, 0], ["Sc", "8p", 0.2355, 0.1753, 0], ["Ag", "8q", 0.1525, 0.3992, 0.5], ["In", "2c", 0.5, 0, 0.5], ["In", "8q", 0.107, 0.2619, 0.5], ["In", "8q", 0.1411, 0.0737, 0.5]], "relaxed_in": "r²SCAN", "starting_structure": "a calculated one from the Alexandria database"}, "values": {"sites": {"Sc1": {"Vzz_1e21_V_per_m2": -1.38, "asymmetry": 0.21, "isotope": "45Sc", "quadrupole_coupling_size_MHz": 7.33, "highest_NQR_line_MHz": 1.56}, "Sc2": {"Vzz_1e21_V_per_m2": 2.84, "asymmetry": 0.64, "isotope": "45Sc", "quadrupole_coupling_size_MHz": 15.1, "highest_NQR_line_MHz": 3.09}, "Sc3": {"Vzz_1e21_V_per_m2": -0.65, "asymmetry": 0.96, "isotope": "45Sc", "quadrupole_coupling_size_MHz": 3.45, "highest_NQR_line_MHz": 0.667}, "Sc4": {"Vzz_1e21_V_per_m2": 2.74, "asymmetry": 0.71, "isotope": "45Sc", "quadrupole_coupling_size_MHz": 14.6, "highest_NQR_line_MHz": 2.96}, "Sc5": {"Vzz_1e21_V_per_m2": -1.28, "asymmetry": 0.81, "isotope": "45Sc", "quadrupole_coupling_size_MHz": 6.83, "highest_NQR_line_MHz": 1.36}, "Ag": {"Vzz_1e21_V_per_m2": -1.49, "asymmetry": 0.93}, "In1": {"Vzz_1e21_V_per_m2": 5.82, "asymmetry": 0.04, "Vzz_axis": "along c", "isotope": "115In", "quadrupole_coupling_size_MHz": 109, "highest_NQR_line_MHz": 18.1}, "In2": {"Vzz_1e21_V_per_m2": 5.96, "asymmetry": 0.44, "Vzz_axis": "along c", "isotope": "115In", "quadrupole_coupling_size_MHz": 111, "highest_NQR_line_MHz": 18.3}, "In3": {"Vzz_1e21_V_per_m2": -6.61, "asymmetry": 0.55, "Vzz_axis": "towards a neighbouring Ag", "isotope": "115In", "quadrupole_coupling_size_MHz": 123, "highest_NQR_line_MHz": 20.1}}}, "ground_state": {"method": "r²SCAN", "program": "dft", "energy_above_hull_meV_per_atom": 23, "magnetic_order": "ferrimagnetic", "kind_of_order_is_decided_in_this_method": false}, "notes_on_the_results": {"notes": ["By Löwdin's projections, In1's p orbital along the axis of Vzz holds 0.78 electrons, and the two across it 0.99 each on average; In2's p orbital along the axis of Vzz holds 0.80 electrons, and the two across it 0.93 each on average; In3's p orbital along the axis of Vzz holds 0.98 electrons, and the two across it 0.83 each on average. These counts move charge from anions to cations, so they compare only between sites with like neighbours, and to about 0.03 electron. In our tests such counts followed large changes of a gradient, but not always those of about 10%.", "At Sc1, Sc2, Sc3, Sc4, Sc5 and Ag, a coarser mesh of k-points may change the gradient by up to a quarter, or by 0.04 × 10²¹ V/m² where it is small.", "The gradients are those of the magnetic state, whose order, uneven filling of the orbitals or slight distortion can give a site a gradient or an asymmetry that the structure's symmetry forbids. Where it makes a site's atoms differ, the largest is given. Vzz runs from −0.65 to −0.14 at Sc3. An NQR line leaves out the hyperfine field of that order, which would split it.", "Where the asymmetry is near 1, Vzz's sign and axis say little.", "The remaining notes are on the crystal's structure and ground state.", "The magnetic order is undecided, since the lowest states are too close to rank with confidence."]}, "run_times": {"this_property": ["r²SCAN single point with electric field gradients, 2 runs (48 atoms, spin-polarised): 2.7 min (54 k-points) and 4.0 min (96 k-points) on 16 vCPUs (AMD EPYC).", "r²SCAN single point (48 atoms, 96 k-points, spin-polarised): 16 min on 16 vCPUs (Intel Xeon).", "Together these used 6.0 vCPU-hours."]}}